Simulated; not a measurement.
{"subject": "Segregation of O to the coincidence interface of Rh(111) with N-terminated wurtzite AlN(000-1)", "series": ["Guests at the coincidence interface of Rh(111) with N-terminated wurtzite AlN(000-1), in which the guest changes", "O at the interfaces of Rh (fcc), in which the other material or the faces that meet changes"], "method": "Plane-wave PAW r²SCAN, at a cutoff of 540 eV, with no spin–orbit coupling, zero-point energy or entropy. The periodic cell has 156 sites and one guest for every 0.75 nm² of the interface, 9.3 Å from its images. Its size is fixed, and its second interface, whose atoms are held, is 15.3 Å away across the Rh. The learned potential PET-MAD proposed forms at the interface from 50 starts. r²SCAN relaxed 6 of those forms, mostly the likeliest to be lowest. The perfect crystal, in a cell of 108 sites, was searched likewise. The starts had the guest both on sites and in holes, and an atom that it replaces goes to the perfect crystal. A guest beside a vacancy wasn't tried, and a large one may lie lower there. Nor was it tried on the sites of the AlN or inside that, where it may lie lower. Relaxations ran to 0.015 eV/Å, looser than the program's default, on 6 k-points with a Gaussian smearing of 0.25 eV. Each energy is a single point on 30 k-points, at a smearing of 0.15 eV, with a search for lower electronic states, extrapolated to no smearing. In those the program solves a few k-points and interpolates to the rest, which isn't its default, and the search's trials take a coarser mesh. The other cells' meshes are about as dense. The other methods are such single points on r²SCAN's lowest structures, scaled to their own volume of Rh: PBEsol (510 eV, lengths × 0.9943) and RPBE (510 eV, lengths × 1.0142). Neighbours are an element's atoms up to 1.25 times as far as its nearest. A segregation energy is a form's energy less that of the guest's lowest form in the perfect crystal, so a negative one means that the interface binds it. Whether the guest would dissolve or precipitate isn't tested.", "known_errors": "In our tests on 6 cases at interfaces, twice the area moved the lowest segregation energy by 0.04 eV on average (8% of the mean size, and at most 0.11 eV), and the change in the work of separation by 0.07 eV on average (8% of the mean size, and at most 0.18 eV). Harder searches on other potentials found a form over 0.05 eV lower, in the bulk or at the interface, in none of 20 random cases, and on the faces in 4 of 20. None of those tests had a compound wire or SiO2. ", "lab_check": "Too few measurements could be compared to pass or fail our segregation energies at interfaces. Against the only one, a loosely measured enthalpy at Al's interface with Al₂O₃, r²SCAN bound the guest too weakly, by 57% of the measured size.", "clean_interface": {"method": "r²SCAN", "surface_cells_of_wire_and_partner": [4, 3], "angle_between_their_shortest_lattice_vectors_deg": 30.0, "wire_strain_percent": 0, "partner_principal_strains_percent": [-0.1, -0.1], "wire_thickness_A": 15.3, "partner_thickness_A": 10.3, "wire_atoms_in_a_full_layer": 12, "wire_atoms_added_at_the_interface": 0, "wires_outer_layers": [{"atoms": 12, "spacing_from_the_partners_first_layer_A": 2.05}], "pairs_across_the_interface": {"Rh-Al": {"shortest_A": 2.76, "within_3.16_A": {"pairs_per_nm2": 12.0, "mean_A": 2.76}}, "Rh-N": {"shortest_A": 2.16, "within_2.56_A": {"pairs_per_nm2": 12.0, "mean_A": 2.16}}}, "work_of_separation_J_m2": 3.17, "work_of_parting_one_layer_within_the_wire_J_m2": 4.23, "found_by": "learned potentials' searches over translations and the number of the wire's atoms, with the lowest forms relaxed in r²SCAN. The orientation and termination were chosen, and the interface was kept sharp."}, "in_the_perfect_crystal": [{"form": "interstitial", "r²SCAN": {"nearest_site_of_the_clean_cell_A": 1.64, "guest_to_neighbours_A": {"Rh": [1.91, 1.91, 1.91, 1.91]}, "guest_Voronoi_volume_A3": 10.2, "largest_move_of_the_host_A": 0.26, "guest_Bader_charge_e": -0.87}}, {"form": "in place of Rh", "r²SCAN": {"site_without_the_guest": {"neighbours": "12 Rh at a mean 2.69 Å", "Voronoi_volume_A3": 13.7}, "guest_off_that_site_A": 1.05, "guest_to_neighbours_A": {"Rh": [1.97, 1.97, 1.97]}, "guest_Voronoi_volume_A3": 12.9, "largest_move_of_the_host_A": 0.07, "guest_Bader_charge_e": -0.8, "above_the_lowest_eV": 0.29}}], "at_the_interface": [{"form": "in place of Rh, 1.3 Å from the plane (the roomiest site)", "such_places_per_nm2": 4.0, "r²SCAN": {"site_without_the_guest": {"neighbours": "9 Rh at a mean 2.66 Å, 3 N at a mean 2.79 Å and 3 Al at a mean 3.21 Å", "Voronoi_volume_A3": 13.8}, "guest_off_that_site_A": 0.99, "guest_to_neighbours_A": {"Rh": [1.96, 1.99, 2.0]}, "guest_Voronoi_volume_A3": 12.6, "largest_move_of_the_host_A": 0.13, "guest_Bader_charge_e": -0.81, "segregation_energy_eV": -1.32}}, {"form": "in place of Rh, 1.4 Å from the plane (the tightest site)", "such_places_per_nm2": 11.99, "r²SCAN": {"site_without_the_guest": {"neighbours": "1 N at a mean 2.16 Å, 9 Rh at a mean 2.69 Å and 3 Al at a mean 3.21 Å", "Voronoi_volume_A3": 13.4}, "guest_off_that_site_A": 0.83, "guest_to_neighbours_A": {"Rh": [1.93, 1.99, 2.0], "N": [2.64, 3.24]}, "guest_Voronoi_volume_A3": 12.4, "largest_move_of_the_host_A": 0.64, "guest_Bader_charge_e": -0.81, "segregation_energy_eV": -0.84}}, {"form": "interstitial, 1.3 Å from the plane", "such_places_per_nm2": 4.0, "r²SCAN": {"nearest_site_of_the_clean_cell_A": 1.59, "guest_to_neighbours_A": {"Rh": [1.94, 1.94, 1.94, 1.99]}, "guest_Voronoi_volume_A3": 10.7, "largest_move_of_the_host_A": 0.36, "guest_Bader_charge_e": -0.87, "segregation_energy_eV": -0.59}}, {"form": "interstitial, 2.6 Å from the plane", "such_places_per_nm2": 11.99, "r²SCAN": {"nearest_site_of_the_clean_cell_A": 1.57, "guest_to_neighbours_A": {"Rh": [1.91, 1.92, 1.92, 1.93]}, "guest_Voronoi_volume_A3": 10.3, "largest_move_of_the_host_A": 0.37, "guest_Bader_charge_e": -0.87, "segregation_energy_eV": -0.51}}, {"form": "interstitial, 2.4 Å from the plane", "such_places_per_nm2": 4.0, "r²SCAN": {"nearest_site_of_the_clean_cell_A": 1.31, "guest_to_neighbours_A": {"Rh": [1.93, 1.93, 1.94, 1.95]}, "guest_Voronoi_volume_A3": 10.3, "largest_move_of_the_host_A": 0.67, "guest_Bader_charge_e": -0.86, "segregation_energy_eV": -0.38}}, {"form": "interstitial, 1.4 Å from the plane", "such_places_per_nm2": 11.99, "r²SCAN": {"nearest_site_of_the_clean_cell_A": 1.43, "guest_to_neighbours_A": {"Rh": [1.92, 1.93, 1.95, 1.96]}, "guest_Voronoi_volume_A3": 10.2, "largest_move_of_the_host_A": 0.57, "guest_Bader_charge_e": -0.88, "segregation_energy_eV": -0.38}}], "lowest_form": {"segregation_energy_eV": {"r²SCAN": -1.32, "PBEsol": -1.38, "RPBE": -1.38}, "agreement": "The methods agree on the sign. In r²SCAN, PBEsol and RPBE the interface binds the guest. They span 0.06 eV, or 4% of the largest."}, "structure": {"about": "The lowest form at the interface, relaxed in r²SCAN, in Å, from the guest outwards. The interface is normal to z.", "cell": [[8.062, 4.655, 0.0], [-8.062, 4.655, 0.0], [0.0, 0.0, 25.619]], "atoms": "O 0.00 0.00 0.00; Rh -1.54 -1.17 0.36; Rh 1.23 -1.53 0.35; Rh -0.19 -0.54 -1.91; Rh 2.24 0.98 0.29; N -1.16 -0.65 2.38; Rh 1.12 1.78 -1.92; N 1.60 0.94 2.32; Al 0.65 -0.59 2.86; Rh -1.59 1.72 -1.91; Rh 2.48 -0.58 -1.88; Rh -3.08 0.94 0.29; Rh -1.45 3.07 0.28; Rh -2.93 -0.58 -1.88; N 1.56 -2.15 2.34; N -1.13 2.50 2.30; Rh 1.17 3.40 0.29; Al -2.00 0.94 2.85; Rh 1.10 -2.97 -1.90; Rh -0.36 -3.74 0.29; Rh -1.58 -2.90 -1.89; Al 0.66 2.47 2.84; Rh 3.88 -1.30 0.30; Al -2.02 -2.19 2.88; Rh 1.12 0.18 -4.10; Rh -1.57 0.18 -4.08; Rh -0.23 4.04 -1.87; Rh -4.18 -1.55 0.32; Al 3.36 0.93 2.87; N -1.11 -3.73 2.31; N -3.79 0.93 2.32; Rh 3.79 1.71 -1.90; Rh -0.23 -2.14 -4.07; Al 0.67 -3.72 2.86; Rh -0.22 2.50 -4.09; N 0.66 -0.61 4.77; N 4.24 -0.63 2.31; Al 3.36 -2.17 2.87; N -3.82 -2.15 2.33; Rh -4.28 1.77 -1.90; Rh 2.46 -2.14 -4.09; Rh 5.15 0.93 0.21; N -2.01 0.94 4.77; Rh 2.47 2.51 -4.09; N 0.66 2.48 4.76; Rh -2.90 -2.14 -4.09; Al -1.13 -0.62 5.35; Al -4.71 -0.61 2.87; Rh 5.18 -0.61 -1.89; Rh 3.80 0.19 -4.10; Rh -2.92 2.51 -4.09; N -2.03 -2.18 4.79; Al 1.57 0.94 5.35; Rh -5.61 0.95 0.20; Rh -5.57 -0.61 -1.89; Rh -4.26 0.18 -4.10; N 3.36 0.93 4.77; Al 1.56 -2.16 5.35; Al -1.12 2.49 5.35; N 0.67 -3.72 4.77; N 3.35 -2.17 4.77; Rh -0.23 0.95 -6.28; Rh 1.12 -1.38 -6.28; Al -1.12 -3.72 5.36; Rh -1.57 -1.38 -6.28; Al -3.81 0.94 5.35; Al 6.04 -0.62 2.86; N -4.71 -0.61 4.77; Rh 2.46 0.95 -6.29; Al 4.25 -0.62 5.36; Al -3.81 -2.17 5.36; N -6.51 -0.64 2.31; Rh -2.91 0.95 -6.28; Rh 1.11 3.28 -6.28; Rh -1.57 3.28 -6.29; Rh -0.23 -3.71 -6.29; N -1.12 -0.61 7.25; Rh 3.81 -1.38 -6.27; N 1.56 0.94 7.26; Rh 6.49 0.18 -4.09; Rh -4.26 -1.38 -6.27; N 6.04 -0.61 4.77; N 1.56 -2.16 7.26; N -1.12 2.49 7.26; Al 0.67 -0.61 7.84; Rh -6.95 0.18 -4.09; Al -2.02 0.94 7.84; Rh 5.15 0.95 -6.28; N -1.12 -3.72 7.26; N -3.81 0.94 7.26; Al 0.67 2.49 7.84; Al -2.02 -2.16 7.84; N 4.25 -0.61 7.26; Al -6.50 -0.62 5.35; Rh -5.60 0.95 -6.29; N -3.81 -2.16 7.26; Rh -0.22 -0.61 -8.48; Al 3.35 0.94 7.84; Al 0.67 -3.71 7.84; Rh 1.11 1.73 -8.48; Rh -1.57 1.72 -8.48; Al 3.36 -2.16 7.84; Rh 2.46 -0.61 -8.49; Rh -2.91 -0.60 -8.49; Rh 1.12 -2.94 -8.48; Rh -1.57 -2.93 -8.48; Al -4.71 -0.61 7.84; Rh -0.23 4.05 -8.49; Rh 3.80 1.72 -8.48; Rh -4.26 1.73 -8.48; N -6.50 -0.61 7.26; N 0.67 -0.61 9.75; Al 6.04 -0.61 7.85; Rh 5.15 -0.60 -8.48; N -2.02 0.94 9.75; N 0.67 2.50 9.75; Rh -5.59 -0.60 -8.48; N -2.01 -2.15 9.75; N 3.35 0.94 9.75; N 0.66 -3.71 9.75; Al -1.11 -0.59 10.38; N 3.36 -2.15 9.75; Al 1.54 0.94 10.38; Al 1.58 -2.18 10.38; Al -1.11 2.48 10.38; Rh 1.12 0.19 -10.67; Rh -1.56 0.15 -10.67; N -4.70 -0.61 9.75; Rh -0.23 -2.16 -10.66; Rh -0.25 2.50 -10.67; Al -1.14 -3.71 10.38; Al -3.83 0.94 10.38; Rh 2.44 -2.16 -10.67; Rh 2.46 2.50 -10.66; Al 4.26 -0.59 10.38; Al -3.80 -2.18 10.38; Rh -2.93 -2.16 -10.67; Rh -2.91 2.50 -10.66; Rh 3.82 0.15 -10.67; Rh -4.25 0.19 -10.67; N 6.05 -0.61 9.75; Al -6.49 -0.59 10.38; Rh 6.50 0.19 -10.67; Rh -6.93 0.15 -10.67; Rh -0.23 0.94 12.72; Rh 1.11 -1.38 12.77; Rh -1.57 -1.39 12.77; Rh 2.47 0.95 12.77; Rh -2.91 0.95 12.77; Rh 1.12 3.27 12.77; Rh -1.57 3.27 12.77; Rh -0.22 -3.71 12.77; Rh 3.81 -1.39 12.77; Rh -4.26 -1.38 12.77; Rh 5.15 0.94 12.72; Rh -5.60 0.94 12.72"}, "run_times": ["relaxations with the learned potential PET-MAD, which propose the guest's sites, 2 runs (108 to 156 atoms): 64 to 445 s each on 16 vCPUs (AMD EPYC).", "r²SCAN relaxation, 15 runs (108 to 157 atoms): 141 to 912 s each on 8 vCPUs (AMD EPYC, Intel Xeon).", "r²SCAN single point, with a search for lower electronic states, in the DFT code, 2 runs (108 to 109 atoms): 40 to 45 s each on one H100.", "r²SCAN single point, with a search for lower electronic states, in the DFT code, 7 runs (108 to 157 atoms): 40 to 68 s each on one H200.", "PBEsol stresses of the perfect crystal, for its lattice, in the DFT code (1 atoms): 6 s on 16 vCPUs (AMD EPYC).", "PBEsol single point, with a search for lower electronic states, in the DFT code, 4 runs (108 to 156 atoms): 24 to 31 s each on one H200.", "RPBE stresses of the perfect crystal, for its lattice, in the DFT code (1 atoms): 5 s on 16 vCPUs (AMD EPYC).", "RPBE single point, with a search for lower electronic states, in the DFT code, 3 runs (109 to 156 atoms): 27 to 35 s each on one H200.", "RPBE single point, with a search for lower electronic states, in the DFT code (108 atoms): 22 s on one H100.", "r²SCAN single point, with a search for lower electronic states, in the DFT code (156 atoms): 1,680 s on 16 vCPUs (AMD EPYC)."]}